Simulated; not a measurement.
{"formula": "C8H16Au2N8Zn", "space_group": "C2/m", "property": "refractive index and optical absorption", "method": {"name": "r²SCAN+rVV10 by independent particles, moved to HSE06's gap, without excitons, local fields, phonons or spin–orbit coupling", "program": "dft", "known_error": "In our tests on 54 crystals with direct gaps over 1.2 eV, it missed the refractive index measured below the gap by 3% on average, while Abbe numbers were about a quarter too high, and absorption near the edge was often only half the measured."}, "notes": ["Local fields would lower the index and the absorption most for light polarised perpendicular to its chains. If p, d or f levels of Au form a band edge, spin–orbit coupling mixes them, which can shrink the spread between polarisations.", "The onsets share the error of HSE06's gap. In our tests on 150 semiconductors to which it gave 1 to 4 eV, HSE06 missed the measured gap by 0.3 eV on average, and was up to about 1 eV too narrow in ionic ones.", "The remaining notes are on the crystal's structure and ground state.", "The gap in r²SCAN+rVV10 is typically 20 to 30% too narrow, by our tests.", "With spin–orbit coupling a gap in r²SCAN+rVV10 is usually too narrow, so it needn't be nearer the real one than the gap without."], "caution": "Some of these results are doubtful; see the notes after them.", "structure": {"cell": {"a": 10.383, "b": 13.021, "c": 6.194, "beta": 121.41}, "sites": [["Zn", "2a", 0, 0, 0], ["Au", "2b", 0, 0.5, 0], ["Au", "2d", 0, 0.5, 0.5], ["C", "4h", 0, 0.3479, 0.5], ["C", "4i", 0.2842, 0, 0.8949], ["C", "8j", 0.0847, 0.2156, 0.0929], ["N", "4h", 0, 0.2587, 0.5], ["N", "4i", 0.1615, 0, 0.8541], ["N", "8j", 0.1234, 0.1226, 0.2502], ["H", "8j", 0.0913, 0.1328, 0.3788], ["H", "8j", 0.119, 0.2859, 0.206], ["H", "8j", 0.1433, 0.2122, -0.0107], ["H", "8j", 0.2368, 0.1114, 0.3484]], "relaxed_in": "r²SCAN+rVV10", "starting_structure": "a measured one from the Crystallography Open Database"}, "values": {"refractive_index_at_long_wavelengths": 1.86, "electronic_permittivity": 3.46, "refractive_index_at_589_nm": 1.99, "refractive_index_at_589_nm_by_polarisation": {"nearly perpendicular to the bc plane": 1.83, "along b": 1.86, "at 4° from c": 2.26}, "birefringence_at_long_wavelengths": 0.184, "birefringence_at_589_nm": 0.43, "abbe_number": null, "onset_of_direct_absorption_at_1_per_μm_eV": 2.71, "onset_above_band_gap_eV": 0.0, "onset_of_direct_absorption_at_10_per_μm_eV": 2.77, "direct_absorption_at_589_nm_per_μm": 0, "efficiency_of_an_ideal_solar_cell_0.5_μm_thick_by_direct_absorption_percent": 8.7}, "ground_state": {"method": "r²SCAN+rVV10", "program": "dft", "energy_above_hull_meV_per_atom": 156, "magnetic_order": "none"}, "notes_on_the_results": {"notes": ["Every transition is moved up by 0.62 eV, which makes the least direct gap 2.71 eV, as in HSE06. That is also its band gap.", "The transition across r²SCAN+rVV10's least direct gap, at Γ, is allowed: its Kane energy 2|p|²/m is 3.53 eV, as a mean over polarisations.", "Some polarisation reaches 1 per μm at 2.71 eV, and at 4.00 eV all of them do, a spread of 1.30 eV. The first polarisation lies along c and the last at 17° from a, 76° apart.", "Up to 10 eV, the mean ε₂, smoothed, has peaks of 3.7 at 2.9 eV, 5.1 at 6.6 eV and 2.1 at 7.9 eV.", "The mean index rises by 0.2438 from 656 to 486 nm, for an Abbe number of 4.1, which doesn't count, since the crystal absorbs at or near those wavelengths.", "Sunlight (AM1.5G) offers 3.9 mA/cm² above the band gap of 2.71 eV, of which a film 500 nm thick on a mirror, with no reflection at its front, absorbs 3.9. With only the radiative loss of a perfect absorber with that gap, a film's efficiency would be 8.7%.", "Spin–orbit coupling, which is left out, narrows the least direct gap by 0.19 eV, and may move the onsets by as much.", "The remaining notes are on the crystal's structure and ground state.", "Its volume ends 7% smaller than in the measured structure from which it began. The calculation leaves out thermal and zero-point expansion."]}, "run_times": {"this_property": ["HSE06 single point with band energies (35 atoms, 24 k-points, bands at 3 k-points): 30 s on 16 vCPUs (AMD EPYC).", "r²SCAN+rVV10 single point with independent-particle optics, 2 runs (35 atoms, 60 k-points): 16 s (1 k-point for the optics, 46 empty bands) and 3.6 min (86 empty bands) on 16 vCPUs (AMD EPYC).", "Together these used 70 vCPU-minutes."]}}